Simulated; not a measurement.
{"formula": "BiVO4", "space_group": "I4_1/a", "property": "Seebeck coefficient against doping and temperature", "of": {"carriers": "electrons"}, "method": {"name": "Boltzmann equation at a constant relaxation time, on HSE06's bands with spin–orbit coupling, as our own script fitted them to its levels and r²SCAN's", "program": "The DFT code and BoltzTraP2 26.3.1", "known_error": "In our only tests with gaps over 1 eV in r²SCAN, on three oxides and TiCoSb, whose gaps reach 2.2 eV, it fell short of all 14 measured coefficients, typically by a third."}, "notes": ["BoltzTraP2 interpolated the bands from 474 k-points that symmetry leaves distinct, and misses further points near the edges by about 1 meV.", "Each mass is that of one parabolic band with as many electrons and the same conductivity or Seebeck coefficient.", "The values without an axis are for grains of all orientations side by side.", "While one sign of carrier conducts, the coefficient depends on how the relaxation time changes with energy, and not on its length. The second set of values has scattering in proportion to the density of states, which in doped crystals missed measurements by more, nearly always falling short, and sometimes had the wrong sign.", "Doping only moves the Fermi level in the static crystal's bands, which is crude at 10²¹ per cm³. Phonon drag and polarons are left out, and whether the crystal can be so doped or so heated isn't calculated.", "The remaining notes are on the crystal's structure and ground state.", "With spin–orbit coupling a gap in r²SCAN is usually too narrow, so it needn't be nearer the real one than the gap without."], "caution": "Some of these results are doubtful; see the notes after them.", "values": {"net_doping_per_cm3": [1e+18, 1e+19, 1e+20, 1e+21], "seebeck_coefficient_microvolt_per_K": {"300 K": [-682, -484, -288, -106], "600 K": [-752, -554, -356, -162], "900 K": [-789, -590, -392, -196]}, "seebeck_coefficient_with_scattering_by_density_of_states_microvolt_per_K": {"300 K": [-636, -438, -245, -78], "600 K": [-716, -518, -321, -131], "900 K": [-760, -562, -364, -170]}, "seebeck_coefficient_by_axis_microvolt_per_K": {"a": {"300 K": [-682, -484, -288, -104], "600 K": [-748, -550, -352, -157], "900 K": [-783, -585, -387, -190]}, "c": {"300 K": [-680, -482, -288, -127], "600 K": [-795, -597, -400, -216], "900 K": [-838, -640, -442, -246]}}, "conductivity_over_relaxation_time_1e18_per_ohm_m_s": {"300 K": [0.018, 0.18, 1.8, 16], "600 K": [0.015, 0.15, 1.4, 13], "900 K": [0.012, 0.12, 1.2, 11]}, "conductivity_over_relaxation_time_by_axis_1e18_per_ohm_m_s": {"a": {"300 K": [0.026, 0.26, 2.5, 22], "600 K": [0.02, 0.2, 2.0, 18], "900 K": [0.016, 0.16, 1.6, 14]}, "c": {"300 K": [0.0037, 0.037, 0.36, 3.1], "600 K": [0.0034, 0.034, 0.34, 3.4], "900 K": [0.0035, 0.035, 0.35, 3.5]}}, "fermi_level_above_the_conduction_band_bottom_eV": {"300 K": [-0.14, -0.08, -0.02, 0.06], "600 K": [-0.34, -0.23, -0.1, 0.04], "900 K": [-0.56, -0.38, -0.2, -0.01]}, "conductivity_mass_in_electron_masses": {"300 K": [1.5, 1.5, 1.6, 1.8], "600 K": [1.9, 1.9, 2.0, 2.2], "900 K": [2.4, 2.4, 2.4, 2.6]}, "seebeck_mass_in_electron_masses": {"300 K": [4.3, 4.3, 4.3, 3.8], "600 K": [3.7, 3.7, 3.7, 3.4], "900 K": [3.3, 3.3, 3.3, 3.1]}, "highest_power_factor_over_relaxation_time_1e10_W_per_m_K2_s": {"300 K": 21, "600 K": 35, "900 K": 41}, "doping_at_that_power_factor_per_cm3": {"300 K": 4e+20, "600 K": 8e+20, "900 K": 1e+21}, "seebeck_coefficient_at_that_power_factor_microvolt_per_K": {"300 K": -166, "600 K": -181, "900 K": -196}, "gap_of_these_bands_eV": 3.1}, "structure": {"origin_choice": 2, "cell": {"a": 5.121, "c": 11.621}, "sites": [["Bi", "4a", 0, 0.25, 0.125], ["V", "4b", 0, 0.25, 0.625], ["O", "16f", 0.1391, 0.0011, 0.7037]], "relaxed_in": "r²SCAN", "starting_structure": "a calculated one from the Materials Project"}, "ground_state": {"method": "r²SCAN", "program": "dft", "energy_above_hull_meV_per_atom": 0, "magnetic_order": "none"}, "notes_on_the_results": {"notes": ["The bands are r²SCAN's, corrected by a fit to HSE06's own levels at 38 k-points. Near the edges the fit misses a point that is left out of it by about 2 meV, on average.", "The bands have a gap of 3.09 eV, against a gap of 2.28 eV in r²SCAN with spin–orbit coupling.", "Within 0.3 eV of their bottom, the conduction bands have minima at a point near k = (0.49, 0.08, 0) (4 valleys). Here k is in the reciprocal axes of the conventional cell. Valleys with a barrier of under 15 meV between them count as one.", "The highest power factor is sought among the dopings of 10¹⁷ to 10²¹ per cm³ that give the coefficient the carriers' own sign, and leave the Fermi level within 0.5 eV of the gap. At 900 K it is still rising at one of those limits.", "The remaining notes are on the crystal's structure and ground state.", "The crystal's relaxation began in space group C2/c with 12 atoms in the primitive cell, and ended within 0.03 Å of the higher symmetry of space group I4_1/a.", "Without spin–orbit coupling, a wide gap in r²SCAN of an oxide of Bi is typically within about 10% of the measured edge of absorption."]}, "run_times": {"this_property": ["r²SCAN+SOC single point with band energies, 8 runs (12 atoms, 75 k-points): from 7 s (bands at 8 k-points) to 55 s (bands at 90 k-points) on 16 vCPUs, summing to 3.9 min.", "Gaussian-process model of a hybrid's correction to the bands, 3 runs: 1 to 2 s each on 4 vCPUs (Intel Xeon), summing to 4 s.", "HSE06+SOC single point with band energies, 2 runs (12 atoms, 32 k-points, light settings): 2.9 min (bands at 12 k-points) and 4.2 min (bands at 18 k-points) on 16 vCPUs (AMD EPYC).", "BoltzTraP2, band interpolation and Boltzmann transport (12 atoms, 8 bands, 474 irreducible k-points): 6 s on 4 vCPUs (Intel Xeon).", "BoltzTraP2, band interpolation and search for valleys (12 atoms, 8 bands, 474 irreducible k-points): 3 s on 4 vCPUs (Intel Xeon).", "Together these used 2.9 vCPU-hours."]}}